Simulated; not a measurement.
{"title": "The residual resistivity of Al3Ti (D022) with a long-range order of 0.89", "composition, at.%": {"Ti": 25.0, "Al": 75.0}, "the perfect crystal": "Al3Ti (D022), I4/mmm (139)", "series": ["The residual resistivity of Al3Ti (D022) as it loses its order", "The residual resistivity of aluminides with a long-range order of about 0.9"], "method": "The Kubo–Greenwood formula, summed by our own script on the levels and velocities of plane-wave PAW DFT in VASP 6.6.1, in PBEsol, r²SCAN and LDA, all on structures that PBEsol relaxed at 400 eV on 2×2×2 k-points. Each method has one self-consistent run on each cell, on 8 other inequivalent k-points, at 400 eV, with a Gaussian smearing of 0.1 eV and the PBE PAW datasets Al and Ti_pv. The moments are collinear and began parallel, but were free to turn over, and no other magnetic order was tried. Each spin's resistivity is fitted alone, and the two are combined in parallel, as if no spin flipped. PBEsol comes first, since r²SCAN tends to overestimate metals' moments. Since weak moments are easily lost, each run's charge first settled without spin, and moments of 1.2 μB on each Ti then had 20 steps of plain mixing, before Pulay's. The atoms' relaxation had no spin. The perfect crystal was run without spin. A periodic cell conducts perfectly by itself, so each one's conductivity, as a mean over directions, was summed with an added scattering rate η of 0.1 to 0.5 eV (a Lorentzian's half width), and fitted to 1/(ρ + aη) + cη. The result is the cells' mean ρ, and the extrapolation is our own. The atoms are at rest, so it leaves out phonons, as well as grain boundaries, surfaces, spin–orbit coupling and localisation beyond the cell.", "structures found by": "Three supercells of different shapes each had 48 Ti and 144 Al sites. In each, 4 random atoms of each element swapped places. The long-range order is 1 less the shares of each element's sites that hold the other, so that 0 is random. Each cell was shaken and relaxed on the learned potential PET-MAD, and PBEsol then relaxed its atoms and its cell. The disorder is frozen in, and wasn't annealed. We didn't calculate whether the crystal would hold so much, or would hold it in this form, so a real film may instead have other defects, clusters or a second phase.", "our tests": "We compared about 680 of our results with about 3 defects for each 100 sites, in PBEsol, with the dilute limit by another method and program, which they needn't match exactly. In hosts with ample carriers, about 530 defects with no spin gave a median of 0.99 times that limit, with four fifths between 0.78 and 1.22 times, and all between 0.3 and 2.5. Another 70 weak scatterers, whose limit is under 5 µΩ·cm, gave 0.8 to 2.3 times, and 34 that were run with spin 0.2 to 1.9. In semimetals and other hosts with few carriers, 46 gave 0.1 to 3.3 times. That leaves out the cases that we call unresolved and ten whose guests lay in another place, and no larger amount was compared. The functionals share these errors, so their spread is no bound on them.", "lab check": "This method narrowly passed its lab check on crystals. r²SCAN (or PBEsol, for three with moments) was off by a factor of 1.32 on average, where our limit for passing is 1.35, against the measured residual resistivities of 21 crystals with 2 to 26% of vacancies or solutes. It gave 0.6 to 1.3 times the measured value, but 3.5 times for one nitride whose perfect crystal is unstable. It put in the right order all ten pairs that differ only in amount, and whose measured values differ by over 20%. None had interstitials or exchanged atoms, and none was of NiAl, TiN, Ru, Mo, Rh or Ir.", "doubts": ["Its moments began parallel, and its electrons' spins never flip. Unaligned moments or spin–orbit coupling could raise the value. r²SCAN tends to overestimate metals' moments."], "results": {"PBEsol": {"the residual resistivity, in µΩ·cm": 104, "the same from each cell alone, µΩ·cm": [115, 99.3, 97.8], "the same from η of 0.2 to 0.6 eV, µΩ·cm": 111, "the same for each spin alone, along the starting moments and against them, as a mean over the cells with spin, µΩ·cm": [210, 210], "the same for the perfect crystal, which should give zero, µΩ·cm": 2.6, "states at the Fermi level, per eV and atom": 0.49, "the perfect crystal's states there": 0.42, "energy over the perfect crystal, eV per atom": 0.055, "mean and largest size of an atom's moment, μB": [0.0, 0.01], "each cell's net moment and the sum of its atoms' moments' sizes, μB": [[0.0, 0.0], [0.0, 0.0], [0.0, 0.0]]}, "r²SCAN": {"the residual resistivity, in µΩ·cm": 101, "the same from each cell alone, µΩ·cm": [112, 96.4, 94.7], "the same from η of 0.2 to 0.6 eV, µΩ·cm": 108, "the same for each spin alone, along the starting moments and against them, as a mean over the cells with spin, µΩ·cm": [200, 200], "the same for the perfect crystal, which should give zero, µΩ·cm": 2.1, "states at the Fermi level, per eV and atom": 0.44, "the perfect crystal's states there": 0.4, "energy over the perfect crystal, eV per atom": 0.058, "mean and largest size of an atom's moment, μB": [0.01, 0.58], "each cell's net moment and the sum of its atoms' moments' sizes, μB": [[2.0, 2.2], [2.6, 3.0], [1.5, 1.9]]}, "LDA": {"the residual resistivity, in µΩ·cm": 106, "the same from each cell alone, µΩ·cm": [117, 101, 99.8], "the same from η of 0.2 to 0.6 eV, µΩ·cm": 113, "the same for each spin alone, along the starting moments and against them, as a mean over the cells with spin, µΩ·cm": [210, 210], "the same for the perfect crystal, which should give zero, µΩ·cm": 2.7, "states at the Fermi level, per eV and atom": 0.5, "the perfect crystal's states there": 0.43, "energy over the perfect crystal, eV per atom": 0.057, "mean and largest size of an atom's moment, μB": [0.0, 0.0], "each cell's net moment and the sum of its atoms' moments' sizes, μB": [[0.0, 0.0], [0.0, 0.0], [0.0, 0.0]]}}, "the methods' range, as % of their mean": 5, "each element's rough share of the states at the Fermi level within the atoms' spheres, in PBEsol, %": {"Ti": 88, "Al": 12}, "the relaxed cells, in PBEsol": {"density, g/cm³": 3.41, "the perfect crystal's density, g/cm³": 3.43, "swelling over the perfect crystal with as many sites, % by volume (unsure by 0.5 points or more)": 0.7, "the largest principal strain of any cell against the perfect crystal, at equal volumes, % (unsure by up to 2 points)": 1.4, "rms move of the atoms from their sites, Å": 0.04, "shortest and typical distance from an atom of the first element to the nearest of the second, Å": {"Ti–Ti": [2.72, 3.81], "Ti–Al": [2.66, 2.7], "Al–Al": [2.67, 2.71]}}, "the first cell": {"vectors, Å": [[-7.712, 7.697, -8.467], [3.86, 11.54, 8.457], [11.569, 3.855, -8.463]], "atoms, Å": [["Al", 0.0, 0.02, 0.0], ["Al", 3.85, 11.55, -12.73], ["Al", 11.55, 5.81, -6.35], ["Al", -5.73, 7.7, -6.34], ["Al", -1.91, 9.61, -8.48], ["Al", -1.91, 11.53, -10.59], ["Al", 0.01, 9.62, -10.59], ["Al", -3.84, 7.69, -4.23], ["Al", -3.85, 9.63, -6.34], ["Al", -1.93, 7.71, -6.34], ["Al", 9.64, 9.64, -8.4], ["Al", -1.91, 7.69, -2.11], ["Al", -0.01, 5.76, -2.1], ["Al", -0.01, 7.73, -4.22], ["Al", 0.02, 9.61, -6.34], ["Al", 1.93, 7.7, -6.33], ["Al", 1.92, 9.61, -8.46], ["Al", 1.92, 11.53, -10.59], ["Al", 3.85, 9.61, -10.59], ["Al", 11.55, 7.69, -4.24], ["Al", 11.56, 9.61, -6.34], ["Al", 1.92, 3.85, 2.12], ["Al", 1.93, 5.74, -0.02], ["Al", 1.93, 7.7, -2.09], ["Al", 3.86, 7.7, -4.21], ["Al", 3.85, 9.6, -6.34], ["Al", 5.79, 7.72, -6.34], ["Al", 5.78, 9.62, -8.46], ["Al", 5.76, 11.53, -10.57], ["Al", 7.72, 9.64, -10.58], ["Al", -3.89, 11.52, -4.2], ["Al", 3.82, 5.75, 2.13], ["Al", -1.91, 11.51, -6.37], ["Al", 5.78, 5.78, 0.01], ["Al", 5.79, 7.7, -2.12], ["Al", -0.01, 13.46, -10.58], ["Al", 7.71, 7.72, -4.23], ["Al", 7.71, 9.64, -6.34], ["Al", 9.62, 7.71, -6.36], ["Al", 1.94, 13.45, -8.47], ["Al", 9.63, 7.69, -2.12], ["Al", 3.82, 13.45, -10.59], ["Al", 9.66, 13.46, -8.42], ["Al", -1.89, 11.51, -2.1], ["Al", 0.01, 9.61, -2.1], ["Al", 0.07, 11.53, -4.23], ["Al", 0.08, 13.47, -6.36], ["Al", 1.94, 11.52, -6.34], ["Al", 11.59, 11.53, -4.26], ["Al", 0.08, 9.64, 2.11], ["Al", 1.94, 7.67, 2.15], ["Al", 1.95, 9.64, 0.0], ["Al", 1.95, 11.54, -2.11], ["Al", 3.88, 9.62, -2.1], ["Al", 3.86, 11.54, -4.23], ["Al", 3.84, 13.46, -6.36], ["Al", 5.75, 11.52, -6.35], ["Al", 5.72, 13.44, -8.46], ["Al", 5.72, 15.37, -10.59], ["Al", 7.71, 13.42, -10.58], ["Al", 5.73, 17.35, -8.49], ["Al", 13.47, 11.54, -2.13], ["Al", -3.89, 13.49, -2.13], ["Al", 3.86, 7.69, 4.2], ["Al", 3.87, 9.63, 2.12], ["Al", 5.8, 9.62, 0.05], ["Al", 5.78, 11.55, -2.12], ["Al", 7.67, 9.63, -2.12], ["Al", 7.69, 11.55, -4.27], ["Al", 7.64, 13.45, -6.36], ["Al", 0.05, 15.42, -4.28], ["Al", 7.72, 9.63, 2.12], ["Al", 1.95, 15.41, -6.34], ["Al", 9.62, 9.63, 0.01], ["Al", 9.62, 11.51, -2.1], ["Al", 11.56, 9.63, -2.13], ["Al", -1.89, 13.46, -4.23], ["Al", -1.9, 13.48, -0.06], ["Al", -1.9, 15.44, -2.1], ["Al", 0.07, 13.49, -2.13], ["Al", 11.62, 15.43, -4.25], ["Al", 0.03, 13.49, 2.1], ["Al", 1.95, 11.56, 2.12], ["Al", 1.96, 13.48, -0.01], ["Al", 1.97, 15.41, -2.13], ["Al", 3.87, 13.48, -2.12], ["Al", 3.86, 15.42, -4.23], ["Al", 3.84, 17.34, -6.38], ["Al", 5.71, 15.41, -6.36], ["Al", 5.77, 21.14, -8.48], ["Al", 13.46, 15.41, -2.13], ["Al", -3.86, 17.26, -2.14], ["Al", 3.85, 11.55, 4.25], ["Al", 3.87, 13.47, 2.11], ["Al", 5.79, 11.55, 2.1], ["Al", 5.77, 13.48, 0.0], ["Al", 5.78, 15.43, -2.13], ["Al", 7.66, 13.48, -2.13], ["Al", 7.66, 15.39, -8.48], ["Al", 7.67, 15.41, -4.29], ["Al", 7.71, 17.38, -6.37], ["Al", 9.68, 15.44, -6.39], ["Al", -1.89, 17.3, -0.01], ["Al", -1.87, 19.23, -2.12], ["Al", 0.05, 17.31, -2.14], ["Al", 0.03, 19.24, -4.25], ["Al", 7.71, 13.47, 2.12], ["Al", 9.62, 11.55, 2.1], ["Al", 9.66, 13.49, -4.23], ["Al", 9.64, 13.48, -0.03], ["Al", 9.64, 15.45, -2.12], ["Al", 11.59, 13.47, -2.12], ["Al", 3.88, 19.24, -4.24], ["Al", 11.55, 13.46, 2.09], ["Al", 5.77, 19.25, -6.39], ["Al", 0.01, 15.39, 4.22], ["Al", -3.84, 5.77, -6.35], ["Al", 1.95, 15.39, 2.11], ["Al", 1.94, 17.31, -0.01], ["Al", 1.94, 19.25, -2.13], ["Al", 3.87, 17.33, -2.12], ["Al", 9.6, 5.79, -8.47], ["Al", -1.94, 3.86, -2.11], ["Al", 0.0, 1.97, -2.12], ["Al", 0.0, 3.83, -4.23], ["Al", 0.0, 5.78, -6.35], ["Al", 5.79, 15.38, 2.12], ["Al", 1.94, 5.78, -8.42], ["Al", 1.93, 7.69, -10.59], ["Al", 7.7, 17.32, -2.16], ["Al", 7.72, 19.24, -4.24], ["Al", 7.73, 21.12, -6.37], ["Al", 9.68, 19.23, -6.38], ["Al", -5.75, 9.64, -8.47], ["Al", 1.94, 3.83, -2.12], ["Al", -3.84, 9.63, -10.59], ["Al", 3.86, 3.83, -4.23], ["Al", 5.79, 3.83, -6.35], ["Al", 5.77, 5.78, -8.42], ["Al", 5.78, 7.69, -10.59], ["Al", 11.57, 17.34, -2.14], ["Al", 0.0, 11.51, -12.7], ["Al", 7.69, 5.78, -6.36], ["Al", 9.58, 3.85, -6.36], ["Ti", 1.95, 21.13, -4.25], ["Ti", -3.83, 7.7, -8.47], ["Ti", -1.91, 5.77, -4.24], ["Ti", 0.0, 7.69, -8.47], ["Ti", 1.94, 9.63, -12.73], ["Ti", -0.02, 3.83, 0.0], ["Ti", 1.91, 5.77, -4.22], ["Ti", 3.87, 5.76, -2.13], ["Ti", 3.86, 7.69, -8.45], ["Ti", 5.78, 9.64, -12.72], ["Ti", -3.83, 11.56, -8.47], ["Ti", 5.8, 5.77, -4.23], ["Ti", 7.7, 7.71, -8.48], ["Ti", 9.62, 5.76, -4.26], ["Ti", -1.93, 9.65, -4.21], ["Ti", 0.02, 11.53, -8.44], ["Ti", 0.0, 7.69, 0.04], ["Ti", 1.94, 9.63, -4.22], ["Ti", 3.83, 11.51, -8.48], ["Ti", 5.77, 13.45, -12.69], ["Ti", 5.78, 17.28, -12.65], ["Ti", 3.88, 7.66, 0.02], ["Ti", -1.92, 15.37, -6.3], ["Ti", 5.77, 9.64, -4.23], ["Ti", 7.72, 11.53, -8.43], ["Ti", 9.65, 11.6, -6.31], ["Ti", 0.0, 15.39, -8.43], ["Ti", 9.63, 9.62, -4.24], ["Ti", 0.02, 11.57, -0.02], ["Ti", 1.98, 13.47, -4.23], ["Ti", 3.82, 15.39, -8.48], ["Ti", 1.96, 9.65, 4.26], ["Ti", 3.87, 11.56, 0.0], ["Ti", 5.75, 13.49, -4.26], ["Ti", 5.78, 9.64, 4.23], ["Ti", 7.72, 11.58, -0.04], ["Ti", 11.51, 11.57, -0.03], ["Ti", 0.03, 15.39, -0.03], ["Ti", 1.97, 17.35, -4.24], ["Ti", 1.96, 13.47, 4.24], ["Ti", 3.86, 15.4, -0.01], ["Ti", 5.79, 17.32, -4.29], ["Ti", 7.74, 19.23, -8.5], ["Ti", 5.77, 13.42, 4.25], ["Ti", 7.72, 15.4, -0.02], ["Ti", 3.86, 5.78, -6.31], ["Ti", 9.63, 17.3, -4.3], ["Ti", 11.55, 15.38, -0.04]]}, "run_times": ["relaxations with the learned potential PET-MAD, and not DFT, 4 runs (192 atoms): 24 to 29 s each on 4 vCPUs (Intel Xeon).", "PBEsol relaxation, in VASP, 4 runs (192 atoms): 343 to 1,053 s each on 32 vCPUs (AMD EPYC).", "r²SCAN single point with optical matrix elements, in VASP, 6 runs (192 atoms): 886 to 8,413 s each on 32 vCPUs (AMD EPYC, Intel Xeon).", "PBEsol single point with optical matrix elements, in VASP, 6 runs (192 atoms): 822 to 7,591 s each on 32 vCPUs (AMD EPYC, Intel Xeon).", "LDA single point with optical matrix elements, in VASP, 6 runs (192 atoms): 709 to 17,144 s each on 32 vCPUs (AMD EPYC, Intel Xeon)."]}